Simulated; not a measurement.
{"formula": "Ba2CaCl6", "space_group": "Immm", "property": "spin–orbit splittings at the band edges", "method": {"name": "r²SCAN with spin–orbit coupling", "program": "dft", "known_error": "In our tests on 11 semiconductors with no atom heavier than tellurium, r²SCAN's split-off energies were typically 5% under the measured ones (in Carrier and Wei, arXiv:cond-mat/0403409), while its gaps are usually too narrow, and its spin splittings have had only one test against measurement (Sakano et al., arXiv:1205.3005)."}, "notes": ["The bands, and so the gap, were made self-consistent with spin–orbit coupling, with no atom moved.", "The crystal has an inversion, which with time reversal keeps every level twofold, so no band's spins are split.", "Coordinates of k are in the reciprocal axes of the conventional cell.", "The remaining notes are on the crystal's structure and ground state.", "The gap of a halide in r²SCAN+rVV10 is typically 25 to 35% too narrow, by our tests."], "structure": {"cell": {"a": 5.041, "b": 7.127, "c": 14.874}, "sites": [["Ba", "4i", 0, 0, 0.3358], ["Ca", "2a", 0, 0, 0], ["Cl", "4h", 0, 0.2711, 0.5], ["Cl", "8l", 0, 0.2399, 0.1577]], "relaxed_in": "r²SCAN+rVV10", "starting_structure": "a calculated one from the Alexandria database"}, "values": {"r²SCAN_gap_without_the_coupling_eV": 5.71, "r²SCAN_gap_with_the_coupling_eV": 5.71, "valence_top_at": "zone-boundary point k = (0, 0, 1)", "conduction_bottom_at": "zone-boundary point k = (0, 0, 1)", "valence_spin_splitting_meV": 0, "valence_spin_splitting_coefficient_α_eV_Å": 0, "conduction_spin_splitting_meV": 0, "conduction_spin_splitting_coefficient_α_eV_Å": 0}, "ground_state": {"method": "r²SCAN+rVV10", "program": "dft", "energy_above_hull_meV_per_atom": 45, "magnetic_order": "none"}, "notes_on_the_results": {"notes": ["Without the coupling, neither edge is a threefold level that lies clear of the other bands, so no split-off energy is given."]}, "run_times": {"this_property": ["r²SCAN single point, 2 runs (9 atoms): 9 s (48 k-points) and 14 s (144 k-points) on 4 vCPUs (Intel Xeon).", "r²SCAN single point with band energies, 2 runs (9 atoms, 48 k-points): 9 s (bands at 9 k-points) and 19 s (bands at 42 k-points) on 4 vCPUs (Intel Xeon).", "r²SCAN+SOC single point with band energies (9 atoms, 48 k-points, with a search for the band edges over many further k-points): 19 s on 16 vCPUs (Intel Xeon).", "Together these used 8.5 vCPU-minutes."]}}